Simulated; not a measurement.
{"reaction": "SiHMe(OEt)2 + H2O → SiHMe(OH)(OEt) + EtOH", "what": "Exchange of OEt in diethoxy(methyl)silane (DEMS) with H2O, in the gas", "ligands": {"Me": "methyl", "OEt": "ethoxo", "OH": "hydroxo"}, "about": "Each species is calculated as one uncharged molecule in vacuum, in its lowest form found, whatever its form in a real solid, liquid or vapour. Molecules are chosen to fill series, and some have never been made.", "series": ["Exchange of OEt in SiHMe(OEt)2 with a co-reactant, in the gas"], "method": {"program": "The DFT code, in Gaussian basis sets, with all electrons and scalar relativity (X2C).", "structures": "Shapes, conformers and spins were searched with the learned potential OrbMol-v2. The lowest few of each spin were then relaxed in PBE0-D3(BJ), which also gave the harmonic vibrations. That used x2c-TZVPPall on C and H, and the energies' basis on other atoms.", "energies": "Single points on those structures, each with a search for lower electronic states, in x2c-TZVPPall (quadruple zeta from K on) with added diffuse functions, and with no counterpoise correction. Open shells are unrestricted, and so is a singlet where that lowers it. Each species has the spin that is lowest in ωB97M-V, which is the main method. ωB97M(2) is a double hybrid.", "CCSD(T)": "On restricted Hartree–Fock orbitals, in x2c-TZVPPall, plus MP2's change on going to x2c-QZVPPall with added diffuse functions. Hf to Hg instead have cc-pwCVTZ-PP and cc-pwCVQZ-PP, with core potentials. The valence is correlated, with any shells just under it, and the rest is frozen. It isn't extrapolated to a complete basis.", "thermal_terms": "An ideal gas at 1 bar, of rigid rotors with PBE0-D3(BJ)'s unscaled harmonic vibrations. The entropy of modes under about 100 cm⁻¹ is damped by Grimme's formula. Only one conformer counts, so entropies and free energies of floppy molecules are rough. All the methods share these terms, and the spin–orbit shift.", "charges_and_bond_orders": "Intrinsic charges and spin populations come from the DFT code's own form of intrinsic atomic orbitals, and bond orders are Wiberg–Mayer indices in similar orbitals.", "spin_orbit_coupling": "Only degenerate radicals' first-order lowering is counted, from their PBE0 orbitals, or for a free atom from the DFT code's built-in PBE atom."}, "check_against_measurements": "This reaction counts as unchecked, as the check had too few cases like it. On 30 measured exchange enthalpies (nearly all the mean, per ligand, of replacing all of a centre's halides, methyls or hydrides with HF or water), ωB97M-V is off by a mean of 5 kJ/mol (11%), and passes the marks that were set beforehand.", "check_of_the_search": "Of 139 random reactions that were searched again, with 2.5 times the effort and other random starts, 0 of 263 species and 2 of 32 saddles came out over 4 kJ/mol lower. The largest fall in a barrier was 41 kJ/mol (13%). The reaction enthalpies moved by a mean of 0.1 kJ/mol (0.04%). That leaves out 1 whose repeat hadn't ended.", "products_less_reactants": {"enthalpy_at_298_K_kJ_per_mol": {"ωB97M-V": 5.2, "PBE0-D3(BJ)": 4.5, "r²SCAN-D4": 3.6, "ωB97M(2)": 4.9, "CCSD(T)": 6.6}, "agreement": "The 5 values leave its sign open, as at least one is within 4 kJ/mol of zero. They span 3 kJ/mol, or 58% of ωB97M-V's.", "its_parts_kJ_per_mol": {"ωB97M-V electronic energy": 4.5, "spin–orbit shift": 0.0, "PBE0-D3(BJ) zero-point energy": 3.8, "heating to 298 K": -3.2}, "PBE0-D3(BJ)_entropy_at_298_K_J_per_mol_K": 24, "ωB97M-V_Gibbs_energy_at_1_bar_kJ_per_mol": {"298 K": -2, "500 K": -8, "700 K": -15}, "D3(BJ)_dispersion's_part_of_PBE0's_value_kJ_per_mol": 7.9}, "barrier": {"path": "One step, in the reactant's spin, in which one molecule of the co-reactant binds to the centre, and passes a hydrogen to the leaving ligand's donor atom. No other mechanism was searched, and one may be faster. Any complex of the two reactants isn't calculated here. Where a Lewis acid meets a base such as NH3 or H2O, the barrier from their complex can be higher by 100 kJ/mol or more.", "search": "It's the lowest found in 40 tries with the learned potential OrbMol-v2, refined in PBE0-D3(BJ). Only the potential's own saddle, which lies close by, was followed downhill to both sides.", "check_against_measurements": "This kind of step is unchecked, as the check had no such case. A check on 9 measured activation energies (of β-hydride elimination from alkyls of B, Al and Ga, and of the decay of SiH4, Si2H6 and GeH4) missed its marks, as only 5 gave a saddle in PBE0. With ωB97M-V added for such saddles, 9 of the same cases give one, and ωB97M-V is off by a mean of 10 kJ/mol (6.3%), and most on Si2H6, whose saddle lies under its products. Its changes between like molecules are 83% off, and too few are clear for a verdict.", "from_the_separate_reactants_to_the_saddle_without_tunnelling": {"enthalpy_at_298_K_kJ_per_mol": {"ωB97M-V": 88.8, "PBE0-D3(BJ)": 84.0, "r²SCAN-D4": 80.5, "ωB97M(2)": 92.8, "CCSD(T)": 95.7}, "agreement": "The 5 values agree on its sign. They span 15 kJ/mol, or 17% of ωB97M-V's.", "its_parts_kJ_per_mol": {"ωB97M-V electronic energy": 92.6, "spin–orbit shift": 0.0, "PBE0-D3(BJ) zero-point energy": 2.4, "heating to 298 K": -6.3}, "PBE0-D3(BJ)_entropy_at_298_K_J_per_mol_K": -167, "ωB97M-V_Gibbs_energy_at_1_bar_kJ_per_mol": {"298 K": 139, "500 K": 173, "700 K": 207}, "D3(BJ)_dispersion's_part_of_PBE0's_value_kJ_per_mol": -7.1}, "saddle_in_PBE0-D3(BJ)": {"imaginary_wavenumber_cm⁻¹": 688, "breaking": [{"bond": "O–H", "length_Å": 1.342, "order": 0.3}, {"bond": "Si–O", "length_Å": 1.841, "order": 0.48}], "forming": [{"bond": "O–H", "length_Å": 1.095, "order": 0.51}, {"bond": "Si–O", "length_Å": 1.922, "order": 0.42}], "moving_hydrogen's_intrinsic_charge_e": 0.4, "centre's_intrinsic_charge_e": 1.37, "atoms_Å": "Si 0.000 0.000 0.000; H -1.433 0.270 -0.320; C 1.300 1.301 0.272; H 0.999 2.225 -0.226; H 1.461 1.497 1.331; H 2.243 1.000 -0.190; C -1.576 -1.113 3.471; C -1.267 -1.303 2.004; O -0.232 -0.443 1.616; H -0.691 -1.315 4.077; H -1.891 -0.086 3.663; H -2.375 -1.787 3.789; H -0.986 -2.350 1.817; H -2.169 -1.111 1.404; C 1.643 -3.830 -0.109; C 1.680 -2.364 0.237; O 0.633 -1.670 -0.445; H 2.433 -4.359 0.428; H 1.795 -3.987 -1.178; H 0.684 -4.267 0.172; H 2.638 -1.913 -0.036; H 1.517 -2.193 1.301; O 0.368 -0.017 -1.886; H 0.728 -1.232 -1.443; H -0.417 0.017 -2.431"}}, "rates": {"method": "Transition-state theory for this one path, with no tunnelling or recrossing, for a free precursor molecule in 100 Pa of the co-reactant. It's capped where the step or its reverse would outrun the collisions of hard spheres 5 Å across. Where the two bind by over about 90 kJ/mol, most of the precursor can be held as their complex, and reacts more slowly than this. It's the forward rate alone, in the high-pressure limit, so a small molecule at a reactor's pressure can be far slower, and a surface far faster. The rates aren't checked against measurements, and an error of 10 kJ/mol changes one 8-fold at 300 °C. The methods share their entropies, whose error can be tenfold too, and isn't in the spread.", "200 °C": {"log10_of_the_rate_per_s": {"ωB97M-V": -8.6, "PBE0-D3(BJ)": -8.0, "r²SCAN-D4": -7.6, "ωB97M(2)": -9.0, "CCSD(T)": -9.3}, "spread_across_methods_in_powers_of_ten": 1.7, "in_ωB97M-V": {"set_by": "the saddle", "ΔH_kJ_per_mol": 89, "log10_of_the_prefactor_of_exp(−ΔH/RT)_per_s": 1.2}}, "300 °C": {"log10_of_the_rate_per_s": {"ωB97M-V": -6.8, "PBE0-D3(BJ)": -6.4, "r²SCAN-D4": -6.0, "ωB97M(2)": -7.2, "CCSD(T)": -7.4}, "spread_across_methods_in_powers_of_ten": 1.4, "in_ωB97M-V": {"set_by": "the saddle", "ΔH_kJ_per_mol": 89, "log10_of_the_prefactor_of_exp(−ΔH/RT)_per_s": 1.3}}, "400 °C": {"log10_of_the_rate_per_s": {"ωB97M-V": -5.5, "PBE0-D3(BJ)": -5.2, "r²SCAN-D4": -4.9, "ωB97M(2)": -5.8, "CCSD(T)": -6.1}, "spread_across_methods_in_powers_of_ten": 1.2, "in_ωB97M-V": {"set_by": "the saddle", "ΔH_kJ_per_mol": 90, "log10_of_the_prefactor_of_exp(−ΔH/RT)_per_s": 1.4}}}, "species": [{"species": "SiHMe(OEt)2", "name": "diethoxy(methyl)silane (DEMS)", "formula": "C5H14O2Si", "spin": "singlet", "starts_relaxed": {"by the learned potential": 32, "by DFT, until clearly higher": 3}, "in_PBE0-D3(BJ)": {"bonds_to_the_centre": [{"ligand": "H", "count": 1, "distances_Å": {"Si–H": 1.483}, "bond_order": 0.88, "relaxed_force_constant_N_per_m": 283, "ligand's_intrinsic_charge_e": -0.18}, {"ligand": "Me", "count": 1, "distances_Å": {"Si–C": 1.854}, "bond_order": 0.87, "relaxed_force_constant_N_per_m": 303, "ligand's_intrinsic_charge_e": -0.3}, {"ligand": "OEt", "count": 2, "distances_Å": {"Si–O": 1.643}, "bond_order": 0.77, "relaxed_force_constant_N_per_m": 458, "ligand's_intrinsic_charge_e": -0.46}], "angles_degrees": {"C–Si–H": [113], "C–Si–O": [106, 113], "H–Si–O": [103, 110], "O–Si–O": [112]}, "centre's_charge_e": {"intrinsic": 1.4, "Bader": 3.04}, "dipole_moment_D": 1.0, "highest_filled_level_eV": -7.96, "orbital_gap_eV": 7.8, "zero_point_energy_kJ_per_mol": 493.8, "entropy_at_298_K_J_per_mol_K": 449, "strongest_harmonic_infrared_bands_[cm⁻¹,km/mol]": [[887, 146], [898, 170], [1147, 297], [1159, 141], [2222, 143]], "atoms_Å": "Si 0.000 0.000 0.000; H 0.789 1.248 0.144; C -1.074 -0.366 1.466; H -1.750 0.471 1.650; H -1.687 -1.254 1.299; H -0.472 -0.524 2.362; C -1.792 0.534 -3.500; C -0.605 0.524 -2.570; O -1.027 0.142 -1.274; H -2.551 1.233 -3.147; H -1.486 0.833 -4.505; H -2.243 -0.458 -3.557; H -0.143 1.518 -2.530; H 0.157 -0.174 -2.935; C 0.502 -3.017 -1.652; C 0.914 -2.543 -0.276; O 1.145 -1.149 -0.242; H 0.388 -4.103 -1.660; H 1.259 -2.746 -2.390; H -0.448 -2.570 -1.950; H 1.846 -3.027 0.027; H 0.153 -2.823 0.463"}}, {"species": "H2O", "name": "water", "formula": "H2O", "smiles": "O", "spin": "singlet"}, {"species": "SiHMe(OH)(OEt)", "name": "ethoxy(hydroxy)(methyl)silane", "formula": "C3H10O2Si", "spin": "singlet", "starts_relaxed": {"by the learned potential": 32, "by DFT, until clearly higher": 3}, "in_PBE0-D3(BJ)": {"bonds_to_the_centre": [{"ligand": "H", "count": 1, "distances_Å": {"Si–H": 1.484}, "bond_order": 0.87, "relaxed_force_constant_N_per_m": 283, "ligand's_intrinsic_charge_e": -0.18}, {"ligand": "Me", "count": 1, "distances_Å": {"Si–C": 1.852}, "bond_order": 0.87, "relaxed_force_constant_N_per_m": 306, "ligand's_intrinsic_charge_e": -0.3}, {"ligand": "OH", "count": 1, "distances_Å": {"Si–O": 1.648}, "bond_order": 0.79, "relaxed_force_constant_N_per_m": 456, "ligand's_intrinsic_charge_e": -0.47}, {"ligand": "OEt", "count": 1, "distances_Å": {"Si–O": 1.64}, "bond_order": 0.78, "relaxed_force_constant_N_per_m": 467, "ligand's_intrinsic_charge_e": -0.46}], "angles_degrees": {"C–Si–H": [114], "C–Si–O": [106, 113], "H–Si–O": [103, 110], "O–Si–O": [112]}, "centre's_charge_e": {"intrinsic": 1.41, "Bader": 3.04}, "dipole_moment_D": 1.05, "highest_filled_level_eV": -8.11, "orbital_gap_eV": 7.86, "zero_point_energy_kJ_per_mol": 343.9, "entropy_at_298_K_J_per_mol_K": 391, "strongest_harmonic_infrared_bands_[cm⁻¹,km/mol]": [[894, 252], [922, 170], [985, 120], [1150, 305], [2223, 130]], "atoms_Å": "Si 0.000 0.000 0.000; H -1.460 -0.265 -0.010; C 0.428 1.791 -0.195; H 0.052 2.173 -1.146; H -0.009 2.384 0.611; H 1.510 1.938 -0.181; O 0.482 -0.610 1.453; H 1.393 -0.478 1.711; C 1.070 -2.472 -2.899; C 0.520 -2.148 -1.533; O 0.708 -0.771 -1.262; H 0.941 -3.534 -3.119; H 2.134 -2.236 -2.948; H 0.556 -1.893 -3.667; H 1.025 -2.746 -0.766; H -0.549 -2.395 -1.485"}}, {"species": "EtOH", "name": "ethanol", "formula": "C2H6O", "smiles": "CCO", "spin": "singlet"}], "run_times": ["search over shapes, conformers and spins, with the learned potential OrbMol-v2, 4 runs (3 to 22 atoms): 13 to 78 s each on 4 vCPUs (AMD EPYC).", "PBE0-D3(BJ) relaxations and vibrations, in the DFT code, 2 runs (16 to 22 atoms): 62 to 119 s each on 8 vCPUs (AMD EPYC).", "single points in four functionals, with PBE0's charges and bond orders, in the DFT code, 3 runs (16 to 25 atoms): 53 to 113 s each on 8 vCPUs (AMD EPYC).", "PBE0-D3(BJ) relaxations and vibrations, in the DFT code, 2 runs (3 to 9 atoms): 7 to 13 s each on 4 vCPUs (AMD EPYC).", "single points in four functionals, with PBE0's charges and bond orders, in the DFT code, 2 runs (3 to 9 atoms): 13 to 28 s each on 4 vCPUs (AMD EPYC).", "CCSD(T) in a triple-zeta basis, and MP2 in a quadruple-zeta one, in the DFT code, 2 runs (22 to 25 atoms): 186 to 641 s each on 32 vCPUs (AMD EPYC).", "CCSD(T) in a triple-zeta basis, and MP2 in a quadruple-zeta one, in the DFT code (3 atoms): 3 s on 4 vCPUs (AMD EPYC).", "CCSD(T) in a triple-zeta basis, and MP2 in a quadruple-zeta one, in the DFT code (16 atoms): 63 s on 16 vCPUs (AMD EPYC).", "CCSD(T) in a triple-zeta basis, and MP2 in a quadruple-zeta one, in the DFT code (9 atoms): 7 s on 8 vCPUs (AMD EPYC).", "search for the saddle point, with the learned potential OrbMol-v2 (25 atoms): 491 s on 4 vCPUs (AMD EPYC).", "PBE0-D3(BJ) saddle search and vibrations, in the DFT code (25 atoms): 117 s on 8 vCPUs (AMD EPYC)."]}